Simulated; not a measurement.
{"formula": "BaAg2S2", "space_group": "P-3m1", "property": "core-level shift in X-ray photoemission", "of": {"line": "S 2p", "reference": "2H-TaS₂, in space group 194"}, "method": {"name": "r²SCAN without spin–orbit coupling, with a core electron taken out of one atom in a supercell of 45 atoms, and the valence electrons relaxed (ΔSCF). Our own script subtracts the reference crystal's result", "program": "VASP 6.6.1, with our DFT code and pydefect 0.10.1 for a charged supercell's images", "known_error": "In our tests on 31 lines of mostly covalent crystals with a gap and no oxygen or halogen, it missed the measured shifts by 0.3 eV on average, usually too high, and by about 0.9 in diamond, AlN and ZnS, while in ionic oxides most shifts were about 1 eV too high."}, "notes": ["The hole leaves the supercell charged. The screening part includes a correction of +0.31 eV for its periodic images, with the electrons' permittivity of 6.3 to 6.5 that our DFT code gives in r²SCAN.", "Counted from the valence band's top, as the known error's measurements of such crystals are too, a shift tells as much of that top as of the atom's charge. Counted from the Fermi level, as most spectra are, the line would lie higher by up to that top's real distance from the conduction band. The top is r²SCAN's, whose error differs between kinds of state, so a small shift between two crystals with unlike tops may be the functional's.", "A positive shift is a higher binding energy than the reference's. The initial-state part is from the level's depth in the ground state, and the screening part is positive where the hole is screened less well than in the reference. Satellites, vibrations and surfaces are left out.", "The level's depth is from the crystal's own cell, and the screening part from two runs of the supercell with the same settings, with the hole and without. There the hole's atom is a species of its own, and the others may have softer PAW files.", "The reference was calculated at its measured structure.", "The remaining notes are on the crystal's structure and ground state.", "A real form can lie above another if it is made at high pressure or temperature. DFT can also misrank two forms, as r²SCAN puts rutile above anatase, and hcp Co above bcc.", "r²SCAN puts Cu's and Ag's filled d levels too high, so such a compound's gap is typically 0.6 to 1.1 eV too narrow, and can close."], "caution": "The crystal's structure or ground state is in some doubt; see the notes after the results.", "values": {"binding_energy_from_the_valence_band_top_eV": 160.73, "binding_energy_shift_eV": -0.08, "initial_state_part_eV": -0.48, "screening_part_eV": 0.4, "counted_from": "the valence band's top", "reference_counted_from": "the Fermi level"}, "structure": {"cell": {"a": 4.385, "c": 7.241}, "sites": [["Ag", "2d", "1/3", "2/3", 0.3764], ["Ba", "1a", 0, 0, 0], ["S", "2d", "1/3", "2/3", 0.7441]], "relaxed_in": "r²SCAN", "starting_structure": "a measured one from the Crystallography Open Database"}, "ground_state": {"method": "r²SCAN", "program": "our DFT code", "energy_above_hull_meV_per_atom": 26, "magnetic_order": "none"}, "notes_on_the_results": {"notes": ["The remaining notes are on the crystal's structure and ground state.", "The crystal lies 26 meV per atom above another structure of this formula, one from our own calculations in space group R-3."]}, "run_times": {"this_property": ["Our DFT code, r²SCAN DFPT permittivity and Born charges with their ground state (5 atoms, 196 k-points, 196-point k-mesh for the density and further k-points of its own for the field's response): 28 s on 4 vCPUs (Intel Xeon).", "pydefect, image-charge correction: 2 s on 4 vCPUs (AMD EPYC).", "Its runs, timed or not, include those on its reference."]}}